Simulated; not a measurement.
{"formula": "K3NpO4(O2)2", "space_group": "P2_1/c", "property": "refractive index and optical absorption", "method": {"name": "r²SCAN by independent particles, moved to HSE06's gap, without excitons, local fields, phonons or spin–orbit coupling", "program": "dft", "known_error": "We have no test on magnets, and in our tests on 54 other crystals with direct gaps over 1.2 eV, it missed the refractive index measured below the gap by 3% on average."}, "notes": ["The onsets share the error of HSE06's gap. We have no test on such magnets, and in our tests on 44 magnetic insulators of 3d metals HSE06 missed the measured gap by 0.7 eV on average.", "The remaining notes are on the crystal's structure and ground state.", "Where the moments lie on non-metals, the gap in r²SCAN can be far narrower than a hybrid functional's.", "r²SCAN can choose the wrong magnetic order, or give one to a crystal that really has none."], "values": {"refractive_index_at_long_wavelengths": 1.74, "electronic_permittivity": 3.02, "refractive_index_at_589_nm": 1.82, "refractive_index_at_589_nm_by_polarisation": {"along b": 1.77, "at 17° from c": 1.79, "at 13° from a": 1.89}, "birefringence_at_long_wavelengths": 0.126, "birefringence_at_589_nm": 0.12, "abbe_number": null, "onset_of_direct_absorption_at_1_per_μm_eV": 2.57, "onset_above_band_gap_eV": 0.04, "onset_of_direct_absorption_at_10_per_μm_eV": 2.76, "direct_absorption_at_589_nm_per_μm": 0, "efficiency_of_an_ideal_solar_cell_0.5_μm_thick_by_direct_absorption_percent": 10.2}, "structure": {"cell": {"a": 6.644, "b": 8.766, "c": 8.243, "beta": 119.41}, "sites": [["K", "2a", 0, 0, 0], ["K", "4e", 0.4286, 0.2242, 0.4299], ["Np", "2c", 0, 0, 0.5], ["O", "4e", 0.1088, 0.2016, 0.5527], ["O", "4e", 0.1731, 0.5339, 0.8796], ["O", "4e", 0.3185, 0.5776, 0.3001], ["O", "4e", 0.4849, 0.0228, 0.1806]], "relaxed_in": "r²SCAN", "starting_structure": "a calculated one from the Alexandria database"}, "ground_state": {"method": "r²SCAN", "program": "dft", "energy_above_hull_meV_per_atom": 55, "magnetic_order": "antiferromagnetic"}, "notes_on_the_results": {"notes": ["Every transition is moved up by 1.72 eV, which makes the least direct gap 2.53 eV, as in HSE06. That is also its band gap.", "The transition across r²SCAN's least direct gap is forbidden or nearly so: its Kane energy 2|p|²/m is under 0.01 eV. No transition at that point up to 3.0 eV higher has a mean Kane energy of 1 eV.", "Some polarisation reaches 1 per μm at 2.56 eV, and each has done so by 3.01 eV. But they don't all reach it at once until 3.31 eV.", "Up to 10 eV, the mean ε₂, smoothed by 0.1 eV, has 6 peaks, of which the lowest in energy and the most prominent are 0.91 at 2.8 eV, 3.6 at 4.9 eV, 5.7 at 7.5 eV and 6.6 at 9.3 eV.", "The mean index rises by 0.1765 from 656 to 486 nm, for an Abbe number of 4.6, which doesn't count, since the crystal absorbs at or near those wavelengths.", "Sunlight (AM1.5G) offers 5.9 mA/cm² above the band gap of 2.53 eV, of which a film 500 nm thick on a mirror, with no reflection at its front, absorbs 5.0. With only the radiative loss of a perfect absorber with that gap, a film's efficiency would be 10.2%. That is as uncertain as the absorption near the edge.", "The shift exceeds the gap that it corrects, so the strength of the absorption near the edge is uncertain. Where that absorption is strong, the index is uncertain too, even at long wavelengths. In a magnet one shift for all transitions is crude, and those within an ion's own shell, which colour many such crystals, are missing. Local fields, which are strong in a molecule or a molecular ion, would lower the index most along its bonds, and can halve the birefringence. If p, d or f levels of Np form a band edge, spin–orbit coupling mixes them, which can brighten a weak or forbidden transition, though not one that parity forbids, and can shrink the spread between polarisations. r²SCAN misplaces the f levels of Np, so the transitions from or to them are unreliable."]}, "run_times": {"this_property": ["HSE06 single point with band energies (48 atoms, 12 k-points, bands at 8 k-points, spin-polarised): 32 min on 32 vCPUs (Intel Xeon).", "r²SCAN single point with independent-particle optics, 2 runs (48 atoms, 54 k-points, spin-polarised): 4.6 min (1 k-point for the optics, 112 empty bands) and 2.8 h (214 empty bands, k·p interpolation between the k-points) on 16 vCPUs (Intel Xeon).", "Together these used 63 vCPU-hours."]}}